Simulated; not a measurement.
{"compound": "Ti(C15H28N3)(NMe2)3", "formula": "C21H46N6Ti", "g_per_mol": 430.5, "ligands_with_charges_guessed_from_their_bond_lengths": {"C15H28N3": "CN(C)C(=NC1CCCCC1)[N-]C1CCCCC1, bound by 2 N", "NMe2": "C[N-]C, bound by 1 N"}, "crystal": "The start is a measured structure (at 120 K, Panda et al., 2010, doi:10.1021/om901027v; COD 4067590). As it's used here, it's in P2_1/c and is made of molecules, with 4 C21H46N6Ti in a primitive cell.", "method": "Plane-wave PAW DFT in VASP 6.6.1, at 520 eV, without spin–orbit coupling. rev-vdW-DF2 relaxed the crystal, with its cell and in its starting symmetry unless a mode at Γ proved clearly unstable, and the free molecule. r²SCAN-D4, r²SCAN+rVV10 and, in all but the dearest crystals, PBE0-D4 are single points on those structures. The compound is taken to stay this crystal and to evaporate whole: melting, other crystal forms, the loss of a ligand and decomposition weren't calculated, so a value doesn't show that it can be sublimed. Each molecule is in a cube that keeps it over 9 Å from its images, with a dipole correction. The crystal's k-mesh is 2×2×1 for its energies, in a primitive cell of 11.1×12.6×18.2 Å, and repeats over at least 10.5 Å for its relaxation. PBE0's exact exchange is cut off at 7 Å in both phases. No larger or smaller molecule was tried in the vapour. Every method shares rev-vdW-DF2's harmonic vibrations. The crystal has no thermal expansion or disorder, which overstates the entropy of sublimation and the pressure. The gas is ideal, with one conformer and any mirror image. Above its melting point the real pressure is the liquid's, which is lower. The vibrations come from finite differences, of 0.015 Å in the gas and 0.015 Å in the crystal, in a cell of 296 atoms at one k-point, with Phonopy and no dipole–dipole correction. Imaginary modes count as real, and none as under 8 cm⁻¹. By our own approximation, each group that can turn has a weak further spring, so that its entropy tends to a free rotor's and doesn't grow without limit.", "known_errors": ["In a check against measurements, rev-vdW-DF2 met our marks for enthalpies and temperatures, but missed our mark for changes between like compounds. They're mostly halides, carbonyls, cyclopentadienyls and β-diketonates, with no amide or alkoxide. Some vibrations, single points and gases' shapes were redone after its first scores.", "On 69 measured crystals the enthalpy's mean error was 13% in rev-vdW-DF2, 13% in r²SCAN-D4, 19% in r²SCAN+rVV10 and 11% in PBE0-D4, with biases of +8%, +3%, +17% and +3%. Part of that is the measurements', as two of one compound differ by 13% on average, in the 39 that have several. In rev-vdW-DF2 the change between 92 like pairs was off by 14 kJ/mol (81% of its mean size), with the right sign in 40 of the 53 changes of 10 kJ/mol or more.", "On 29, the kelvins at which a measured pressure is reached were off by 8%, 12%, 8% and 12%, in that order of methods, and the pressures by a mean 1.0, 1.6, 1.0 and 1.7 powers of ten. For the 16 metal-organics, hypothetical packings included, log10 of the calculated pressure over the measured one averaged +1.2, +1.9, +0.1 and +2.4, and 9 M(acac)3's entropies of sublimation were 12 to 20% too high, which r²SCAN+rVV10's high enthalpies offset.", "Hypothetical packings were off by 24% in 25 enthalpies and 15% in 6 temperatures, in rev-vdW-DF2. The worst temperature, ZrBr4's, was off by -44%.", "A second DFT program, our DFT code, repeated 44 early crystals' static energies on the same structures. It differed by a mean 1.5% in r²SCAN+rVV10, but was always lower in rev-vdW-DF2: by 4 to 7% for compounds with carbon, and by up to 18% for halides.", "In small crystals, 680 eV (six tested) or finer grids (five) moved the static energies by 0.6% at most. Another 3 Å on the least vacuum and the mesh's least repeat (eleven) moved them by up to 0.3%, or 2% in SbI3. A larger cell for the vibrations moved six crystals' entropies by up to 1.6%, and their lowest optical modes by up to 7%, but in 39 whose first cell had forces of over 0.04 eV/Å it moved the entropy by up to 6%, and in 17 of those a low mode by 10 to 58%. ", "For a random 30 early molecules of over 35 atoms, a longer search of the gas's shapes, from another seed, gained at most 0.6 kJ/mol (0.3% of the static energy). "], "spin": {"net_unpaired_electrons": "0", "about": "No other spin of the crystal's own molecule was calculated."}, "sublimation": [{"change": "Ti(C15H28N3)(NMe2)3, crystal → Ti(C15H28N3)(NMe2)3, gas", "static_energy_kJ_per_mol": {"rev-vdW-DF2": 143.7, "r²SCAN-D4": 124.9, "r²SCAN+rVV10": 149.1, "PBE0-D4": 114.8, "range": "34.3 kJ/mol, 26% of their mean size"}, "enthalpy_at_298_K_kJ_per_mol": {"rev-vdW-DF2": 140.1, "r²SCAN-D4": 121.3, "r²SCAN+rVV10": 145.5, "PBE0-D4": 111.2, "range": "34.3 kJ/mol, 26% of their mean size"}, "entropy_at_298_K_and_1_bar_J_per_mol_K": 269, "zero_point_change_kJ_per_mol": -3.8}], "vapour_pressure_over_the_crystal": {"°C": [25, 100, 150, 200], "log10_Pa": {"r²SCAN-D4": [-2.2, 2.1, 4.0, 5.6], "r²SCAN+rVV10": [-6.4, -1.3, 1.1, 2.9], "PBE0-D4": [-0.4, 5.3, 6.7]}, "K_at_which_it_is_133_Pa_(1_Torr)": {"rev-vdW-DF2": 433, "r²SCAN-D4": 375, "r²SCAN+rVV10": 450, "PBE0-D4": 343, "range": "107 K, 27% of their mean size"}}, "parts_of_the_first_static_energy_kJ_per_mol": {"parting_the_rigid_molecules_in_rev-vdW-DF2": 150.9, "their_relaxing_in_the_gas_in_rev-vdW-DF2": -7.2, "the_D4_term_of_r²SCAN-D4": 90.7, "the_D4_term_of_PBE0-D4": 139.7}, "in_rev-vdW-DF2": {"mean_bonds_Å": {"measured": {"Ti–N": 2.019}, "relaxed_crystal": {"Ti–N": 2.029}, "gas": {"Ti–N": 2.029}}, "crystal": {"density_g_per_cm3": 1.172, "short_contacts_between_molecules_Å": {"H···H": 2.08, "C···H": 2.81, "C···C": 3.62}, "lowest_optical_modes_at_Γ_cm-1": "27 29 31 31 32 34 38 38 39 42 45 46", "space_group": "P2_1/c", "hall_symbol": "-P 2ybc", "cell_Å_and_degrees": [12.635, 11.077, 18.165, 90.0, 106.343, 90.0], "fractional_sites": "Ti 0.7532 0.9562 0.1646; N 0.7121 0.0874 0.9553; N 0.7457 0.0397 0.2591; N 0.9069 0.9149 0.1992; N 0.6550 0.8265 0.1755; N 0.7175 0.1007 0.0883; N 0.7244 0.9166 0.0404; C 0.7724 0.1972 0.9499; C 0.6687 0.0239 0.8833; C 0.6451 0.0594 0.2806; C 0.8378 0.0958 0.3146; C 0.9503 0.8149 0.2499; C 0.9928 0.9941 0.1890; C 0.5633 0.7795 0.1152; C 0.6643 0.7659 0.2478; C 0.5767 0.4234 0.1536; C 0.9434 0.6548 0.9815; C 0.5002 0.3379 0.0964; C 0.6890 0.4325 0.1375; C 0.9326 0.7803 0.9450; C 0.8337 0.6136 0.9937; C 0.5524 0.2125 0.0991; C 0.7417 0.3077 0.1392; C 0.8881 0.8718 0.9919; C 0.7875 0.7073 0.0385; C 0.6657 0.2194 0.0836; C 0.7749 0.8311 0.9990; C 0.7173 0.0346 0.0252; H 0.8137 0.2321 0.0073; H 0.7175 0.2677 0.9166; H 0.8364 0.1778 0.9205; H 0.7338 0.9793 0.8627; H 0.6267 0.0898 0.8392; H 0.6077 0.9565 0.8886; H 0.6535 0.0265 0.3400; H 0.5752 0.0115 0.2414; H 0.6227 0.1569 0.2803; H 0.8315 0.1963 0.3141; H 0.9165 0.0720 0.3038; H 0.8415 0.0671 0.3740; H 0.0118 0.7629 0.2297; H 0.8840 0.7525 0.2532; H 0.9926 0.8464 0.3091; H 0.9571 0.0720 0.1528; H 0.0451 0.0293 0.2449; H 0.0494 0.9465 0.1616; H 0.5764 0.6839 0.1015; H 0.5515 0.8326 0.0625; H 0.4857 0.7816 0.1325; H 0.5844 0.7658 0.2624; H 0.7262 0.8108 0.2948; H 0.6888 0.6696 0.2461; H 0.5884 0.3882 0.2124; H 0.5388 0.5134 0.1517; H 0.9723 0.5888 0.9459; H 0.0069 0.6577 0.0378; H 0.4840 0.3759 0.0378; H 0.4195 0.3311 0.1084; H 0.6777 0.4737 0.0802; H 0.7448 0.4933 0.1791; H 0.8758 0.7758 0.8863; H 0.0127 0.8109 0.9386; H 0.7732 0.5989 0.9370; H 0.8438 0.5257 0.0236; H 0.5630 0.1723 0.1562; H 0.4985 0.1515 0.0567; H 0.7602 0.2690 0.1976; H 0.8213 0.3141 0.1253; H 0.8830 0.9624 0.9658; H 0.9450 0.8793 0.0504; H 0.8432 0.7171 0.0973; H 0.7070 0.6778 0.0443; H 0.6504 0.2558 0.0248; H 0.7205 0.8167 0.9399"}, "gas": {"Ti(C15H28N3)(NMe2)3": {"search": "The learned potential OrbMol-v2 relaxed 40 shaken starts, with any groups turned, and no other isomer tried. DFT relaxed the shape that it has in the crystal's start, and the potential's lowest. They ended within 0.3 kJ/mol.", "ligand_atoms_at_bonding_distance": "Ti has 5 N", "dipole_D": 2.99, "symmetry_within_0.3_Å": {"symmetry_number": 1, "is_chiral": true}, "lowest_modes_cm-1": "21 26 40 47 52 59 65 70 79 92 103 112", "structure_Å": "Ti -0.631 -0.821 -0.429; N 1.518 2.126 1.133; N -2.462 -0.755 -1.145; N -0.923 -1.993 1.064; N 0.114 -1.683 -1.996; N -0.443 1.168 0.145; N 1.407 -0.082 0.146; C 0.876 2.848 2.218; C 2.939 2.353 0.977; C -2.780 -0.390 -2.511; C -3.678 -1.035 -0.406; C -0.909 -3.439 1.049; C -1.371 -1.453 2.333; C 1.232 -1.214 -2.788; C -0.542 -2.815 -2.623; C -2.920 4.047 -1.896; C 3.706 -2.881 2.506; C -1.426 4.008 -2.231; C -3.154 3.810 -0.400; C 3.437 -1.494 3.096; C 3.956 -2.788 0.998; C -0.793 2.690 -1.773; C -2.522 2.492 0.059; C 2.275 -0.805 2.374; C 2.797 -2.091 0.280; C -1.030 2.440 -0.274; C 2.527 -0.697 0.859; C 0.870 1.084 0.486; H -0.155 2.495 2.338; H 0.865 3.938 2.034; H 1.418 2.668 3.167; H 3.278 1.935 0.020; H 3.543 1.913 1.796; H 3.128 3.440 0.965; H -3.387 -1.178 -3.006; H -1.862 -0.244 -3.102; H -3.377 0.548 -2.568; H -4.364 -0.159 -0.379; H -3.456 -1.320 0.630; H -4.250 -1.864 -0.877; H -1.918 -3.861 1.244; H -0.231 -3.845 1.830; H -0.562 -3.816 0.075; H -2.396 -1.802 2.588; H -0.710 -1.766 3.169; H -1.384 -0.352 2.304; H 1.986 -2.016 -2.945; H 1.729 -0.371 -2.288; H 0.903 -0.887 -3.799; H -0.843 -2.590 -3.669; H -1.446 -3.100 -2.066; H 0.134 -3.696 -2.666; H -3.441 3.261 -2.473; H -3.358 5.011 -2.205; H 4.562 -3.357 3.012; H 2.827 -3.527 2.689; H -0.919 4.853 -1.724; H -1.267 4.151 -3.313; H -2.713 4.650 0.171; H -4.234 3.810 -0.175; H 4.351 -0.875 2.999; H 3.222 -1.567 4.176; H 4.891 -2.223 0.822; H 4.114 -3.793 0.571; H -1.228 1.850 -2.342; H 0.294 2.684 -1.972; H -3.015 1.640 -0.437; H -2.659 2.348 1.146; H 2.093 0.196 2.804; H 1.350 -1.389 2.517; H 1.875 -2.693 0.376; H 3.006 -2.005 -0.798; H -0.537 3.274 0.264; H 3.458 -0.110 0.714"}}}, "run_times": ["r²SCAN single point on a molecule, to choose its spin, in VASP (74 atoms): 68 s on 32 vCPUs (AMD EPYC).", "rev-vdW-DF2 relaxation of a crystal and its cell in VASP (296 atoms): 1,347 s on 32 vCPUs (Intel Xeon).", "rev-vdW-DF2 force constants of a crystal by finite differences in VASP, 19 runs (296 atoms): 2,055 to 3,421 s each on 32 vCPUs (AMD EPYC, Intel Xeon).", "phonons and free energies from the force constants, in Phonopy (296 atoms): 16 s on 4 vCPUs (Intel Xeon).", "single points on a crystal, up to r²SCAN+rVV10, in VASP (296 atoms): 1,172 s on 32 vCPUs (AMD EPYC).", "single points on a crystal, up to PBE0, in VASP (296 atoms): 8,525 s on 32 vCPUs (AMD EPYC).", "rev-vdW-DF2 single point on a molecule in its crystal's shape, in VASP (74 atoms): 199 s on 32 vCPUs (AMD EPYC).", "a search of a molecule's shapes, with the learned potential OrbMol-v2 (74 atoms): 346 s on 8 vCPUs (AMD EPYC).", "rev-vdW-DF2 relaxation of a molecule in VASP, 2 runs (74 atoms): 745 to 989 s each on 32 vCPUs (AMD EPYC).", "rev-vdW-DF2 force constants of a molecule by finite differences in VASP, 18 runs (74 atoms): 1,083 to 1,896 s each on 32 vCPUs (AMD EPYC, Intel Xeon).", "single points on a molecule, up to r²SCAN+rVV10, in VASP (74 atoms): 456 s on 32 vCPUs (AMD EPYC).", "single points on a molecule, up to PBE0, in VASP (74 atoms): 361 s on 32 vCPUs (AMD EPYC)."]}